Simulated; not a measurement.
{"formula": "Rh2CuIn", "space_group": "Fm-3m", "property": "plasma frequency and Fermi velocity", "method": {"name": "r²SCAN", "program": "The DFT code and BoltzTraP2 26.3.1", "known_error": "In our tests on 28 metals, its plasma frequencies missed the measured ones by 13% in the median and were mostly too high, most of all in the magnets Fe and FeSn, at 1.7 and 2.6 times the measured."}, "notes": ["BoltzTraP2 interpolated the bands from 120 irreducible k-points. The sums over the Fermi surface are at 300 K, without spin–orbit coupling. The plasma frequency is Drude's, unscreened. All electrons are taken to have one mean free path λ, which isn't calculated. Correlations that make electrons heavier are left out."], "structure": {"cell": {"a": 6.164}, "sites": [["Rh", "8c", 0.25, 0.25, 0.25], ["Cu", "4a", 0, 0, 0], ["In", "4b", 0.5, 0.5, 0.5]], "relaxed_in": "r²SCAN", "starting_structure": "a calculated one from the Alexandria database"}, "values": {"plasma_frequency_eV": 6.0, "rms_fermi_velocity_1e5_m_per_s": 5.29, "resistivity_times_mean_free_path_1e-16_ohm_m2": 7.93}, "ground_state": {"method": "r²SCAN", "program": "dft", "energy_above_hull_meV_per_atom": 54, "magnetic_order": "none"}, "notes_on_the_results": {"notes": ["On their own k-mesh, these sums have 0.72 states per eV and atom at the Fermi level."]}, "run_times": {"this_property": ["r²SCAN single point with band energies, 3 runs (4 atoms, 9×9×9 k-mesh): from 7 s (bands at 56 k-points) to 11 s (bands at 320 k-points) on 4 vCPUs (AMD EPYC), summing to 27 s.", "BoltzTraP2, band interpolation and Boltzmann transport, 2 runs (4 atoms, 7 bands): 18 s (56 irreducible k-points) and 22 s (120 irreducible k-points) on 4 vCPUs (AMD EPYC).", "Together these used 4.5 vCPU-minutes."]}}